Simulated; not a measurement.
{"series": "Conductors on both sides of about 5 Å of melt-quenched TiN", "what_changes": "the conductor", "about": "These values are gathered from the members' own records, and the series may have further members that aren't given here. A pair of members is compared in the methods that have both. The methods disagree on it if two put it in opposite orders, each by more than any stated margin, and it's otherwise too close to tell if one is within that margin. Signs are counted likewise. A percentage is null where the mean size is within the margin. Agreement between methods doesn't show that they're right.", "quantities": [{"quantity": "the specific resistance at 300 K, in fΩ m²", "methods_and_checks": ["Landauer transmission at zero bias between perfect leads, by plane-wave DFT, with every method on one structure. The value is 1/G − (1/G₁ + 1/G₂)/2, where G₁ and G₂ are the ballistic conductances of the two leads alone. Each quenched film is another random sample. In our first ten, a film's three samples spanned a median 19% in resistance, and 5% (but up to 42%) in rigid work. So a difference of that size between members may be chance, however well the methods agree on it. This method missed its lab check. On sharp joins of 27 pairs of elemental metals, the main method differed from the resistances measured in cold, mostly sputtered multilayers by a factor of 1.8 on average, with 16 too high, and several off by over threefold. A magnet counted by a quarter of the sum of its two spins' resistances. Without the 4 pairs that mix most in those samples the mean factor was 1.6. Where two pairs' measurements differ by over 75%, it ordered them rightly 83% of the time. Through a layer of h-BN it was many orders of magnitude under the one measurement, whose transferred sheet may not have been in clean contact. We found no usable measurement for a conducting liner, a residue or a compound's join."], "members": [{"member": "Cu(111)", "note": "The film is disordered, apart from any layering: in its most ordered slice of 16 heavy atoms, the strongest Bragg peak off the normal has 0.70 of a lattice's amplitude, against 0.61 for random places. Of its 18 N atoms, the lower lead bonds to 2 and the upper to 7. So its formula is only what was put in, and its own metal has less N to itself than in bulk TiN. Other samples, in r²SCAN: 2.48 (0.15 J/m² higher) and 2.45 (0.36 J/m² higher).", "r²SCAN": 2.39, "PBEsol": 2.23, "LAK": 2.48}, {"member": "Al-terminated CuAl2(110)", "note": "The film is disordered, apart from any layering: in its most ordered slice of 16 heavy atoms, the strongest Bragg peak off the normal has 0.74 of a lattice's amplitude, against 0.65 for random places. Of its 19 N atoms, the lower lead bonds to 4 and the upper to 6. So its formula is only what was put in, and its own metal has less N to itself than in bulk TiN. In r²SCAN, PBEsol and LAK: a crystal's potential in the slab strays from its bulk's by over 0.15 eV somewhere, so the slab may be too short. Other samples, in r²SCAN: 3.96 (0.31 J/m² higher) and 3.43 (0.39 J/m² higher, and with moments of up to 0.3 μB).", "r²SCAN": 3.75, "PBEsol": 3.49, "LAK": 3.87}, {"member": "Al3Sc(111)", "note": "The film is disordered, apart from any layering: in its most ordered slice of 16 heavy atoms, the strongest Bragg peak off the normal has 0.74 of a lattice's amplitude, against 0.65 for random places. Of its 20 N atoms, the lower lead bonds to 5 and the upper to 8. So its formula is only what was put in, and its own metal has less N to itself than in bulk TiN. Other samples, in r²SCAN: 3.86 (0.25 J/m² higher) and 4.03 (0.31 J/m² higher, and with moments of up to 0.3 μB).", "r²SCAN": 4.72, "PBEsol": 4.45, "LAK": 4.87}, {"member": "C54 TiSi2(001)", "note": "The film is disordered, apart from any layering: in its most ordered slice of 16 heavy atoms, the strongest Bragg peak off the normal has 0.80 of a lattice's amplitude, against 0.65 for random places. Of its 18 N atoms, the lower lead bonds to 6 and the upper to 5. So its formula is only what was put in, and its own metal has less N to itself than in bulk TiN. Other samples, in r²SCAN: 3.51 (0.23 J/m² higher) and 3.81 (0.33 J/m² higher).", "r²SCAN": 4.21, "PBEsol": 4.02, "LAK": 4.25}, {"member": "Ir(111)", "note": "The film is disordered, apart from any layering: in its most ordered slice of 16 heavy atoms, the strongest Bragg peak off the normal has 0.72 of a lattice's amplitude, against 0.62 for random places. Of its 17 N atoms, the lower lead bonds to 4 and the upper to 4. So its formula is only what was put in, and its own metal has less N to itself than in bulk TiN. Other samples, in r²SCAN: 6.83 (0.07 J/m² higher) and 4.29 (0.11 J/m² higher).", "r²SCAN": 3.44, "PBEsol": 3.01, "LAK": 3.75, "PBEsol+SOC": 3.01}, {"member": "Mo(110)", "note": "The film is disordered, apart from any layering: in its most ordered slice of 16 heavy atoms, the strongest Bragg peak off the normal has 0.73 of a lattice's amplitude, against 0.64 for random places. Of its 19 N atoms, the lower lead bonds to 5 and the upper to 6. So its formula is only what was put in, and its own metal has less N to itself than in bulk TiN. Other samples, in r²SCAN: 2.38 (0.23 J/m² higher) and 2.5 (0.32 J/m² higher).", "r²SCAN": 2.26, "PBEsol": 2.1, "LAK": 2.39}, {"member": "MoSi2(110)", "note": "The film is disordered, apart from any layering: in its most ordered slice of 16 heavy atoms, the strongest Bragg peak off the normal has 0.75 of a lattice's amplitude, against 0.66 for random places. Of its 20 N atoms, the lower lead bonds to 4 and the upper to 6. So its formula is only what was put in, and its own metal has less N to itself than in bulk TiN. In r²SCAN, PBEsol and LAK: a crystal has few channels. Other samples, in r²SCAN: 15.5 (0.12 J/m² higher) and 22.9 (0.20 J/m² higher, and with moments of up to 0.3 μB).", "r²SCAN": 21.0, "PBEsol": 17.6, "LAK": 23.2}, {"member": "NiSi(010)", "note": "The film is disordered, apart from any layering: in its most ordered slice of 16 heavy atoms, the strongest Bragg peak off the normal has 0.78 of a lattice's amplitude, against 0.63 for random places. Of its 19 N atoms, the lower lead bonds to 6 and the upper to 6. So its formula is only what was put in, and its own metal has less N to itself than in bulk TiN. Other samples, in r²SCAN: 4.77 (0.06 J/m² higher) and 4.07 (0.30 J/m² higher).", "r²SCAN": 4.32, "PBEsol": 4.06, "LAK": 4.43}, {"member": "Rh(111)", "note": "The film is disordered, apart from any layering: in its most ordered slice of 16 heavy atoms, the strongest Bragg peak off the normal has 0.76 of a lattice's amplitude, against 0.61 for random places. Of its 17 N atoms, the lower lead bonds to 2 and the upper to 6. So its formula is only what was put in, and its own metal has less N to itself than in bulk TiN. Other samples, in r²SCAN: 3.45 (0.06 J/m² higher) and 3.43 (0.35 J/m² higher).", "r²SCAN": 3.27, "PBEsol": 2.86, "LAK": 3.54}, {"member": "Ru(0001)", "note": "The film is disordered, apart from any layering: in its most ordered slice of 16 heavy atoms, the strongest Bragg peak off the normal has 0.69 of a lattice's amplitude, against 0.62 for random places. Of its 17 N atoms, the lower lead bonds to 6 and the upper to 2. So its formula is only what was put in, and its own metal has less N to itself than in bulk TiN. Other samples, in r²SCAN: 2.35 (0.28 J/m² higher) and 2.57 (0.51 J/m² higher).", "r²SCAN": 2.34, "PBEsol": 2.09, "LAK": 2.51}, {"member": "RuAl(110)", "note": "The film is disordered, apart from any layering: in its most ordered slice of 16 heavy atoms, the strongest Bragg peak off the normal has 0.79 of a lattice's amplitude, against 0.61 for random places. Of its 17 N atoms, the lower lead bonds to 3 and the upper to 3. So its formula is only what was put in, and its own metal has less N to itself than in bulk TiN. Other samples, in r²SCAN: 4.94 (0.34 J/m² higher) and 4.83 (0.71 J/m² higher).", "r²SCAN": 5.36, "PBEsol": 4.72, "LAK": 5.8}, {"member": "W(110)", "note": "The film is disordered, apart from any layering: in its most ordered slice of 16 heavy atoms, the strongest Bragg peak off the normal has 0.71 of a lattice's amplitude, against 0.65 for random places. Of its 19 N atoms, the lower lead bonds to 5 and the upper to 5. So its formula is only what was put in, and its own metal has less N to itself than in bulk TiN. Other samples, in r²SCAN: 3.07 (0.11 J/m² higher) and 3.07 (0.23 J/m² higher).", "r²SCAN": 3.54, "PBEsol": 3.18, "LAK": 3.88, "PBEsol+SOC": 3.45}], "agreement": {"margin": 0.02, "all methods": {"on_each_member's_sign": {"agree": 12, "disagree": 0}, "on_each_pair's_order": {"agree": 63, "disagree": 1, "too_close_to_tell": 2}}, "PBEsol against r²SCAN": {"on_each_member's_sign": {"agree": 12, "disagree": 0}, "on_each_pair's_order": {"agree": 65, "disagree": 0, "too_close_to_tell": 1}, "mean_difference": -0.566, "mean_absolute_difference_as_percent_of_the_mean_size": 11.2, "mean_absolute_difference_in_changes_between_members_as_percent_of_their_mean_size": 16.6}, "LAK against r²SCAN": {"on_each_member's_sign": {"agree": 12, "disagree": 0}, "on_each_pair's_order": {"agree": 64, "disagree": 1, "too_close_to_tell": 1}, "mean_difference": 0.364, "mean_absolute_difference_as_percent_of_the_mean_size": 7.2, "mean_absolute_difference_in_changes_between_members_as_percent_of_their_mean_size": 11.6}, "PBEsol+SOC against r²SCAN": {"on_each_member's_sign": {"agree": 2, "disagree": 0}, "on_each_pair's_order": {"agree": 1, "disagree": 0}, "mean_difference": -0.26, "mean_absolute_difference_as_percent_of_the_mean_size": 7.4, "mean_absolute_difference_in_changes_between_members_as_percent_of_their_mean_size": 340.0}}}, {"quantity": "the least rigid work of separation that was found, in J/m²", "methods_and_checks": ["Plane-wave DFT, at 0 K, with the other methods as single points. Each quenched film is another random sample. In our first ten, a film's three samples spanned a median 19% in resistance, and 5% (but up to 42%) in rigid work. So a difference of that size between members may be chance, however well the methods agree on it. The stack is parted at the weakest rigid cut that was found, which may run through the film, along one of its faces or just inside a lead. The rigid work of separation leaves each half's atoms as they were. Works of adhesion missed our lab check, on 12 similar pairs, nearly all with Cu. Clean cells at 0 K differed from the measurements, most of which were made hot, by 99% of their size on average (10 too high)."], "members": [{"member": "Cu(111)", "note": "The film is disordered, apart from any layering: in its most ordered slice of 16 heavy atoms, the strongest Bragg peak off the normal has 0.70 of a lattice's amplitude, against 0.61 for random places. Of its 18 N atoms, the lower lead bonds to 2 and the upper to 7. So its formula is only what was put in, and its own metal has less N to itself than in bulk TiN. The cut parts the whole film cleanly from the upper lead. Other samples, in r²SCAN: 2.18 and 2.07.", "r²SCAN": 1.71, "PBEsol": 1.89, "RPBE": 1.11}, {"member": "Al-terminated CuAl2(110)", "note": "The film is disordered, apart from any layering: in its most ordered slice of 16 heavy atoms, the strongest Bragg peak off the normal has 0.74 of a lattice's amplitude, against 0.65 for random places. Of its 19 N atoms, the lower lead bonds to 4 and the upper to 6. So its formula is only what was put in, and its own metal has less N to itself than in bulk TiN. The cut leaves the film whole, and tears 8 Al + 8 Cu from the lower lead. Other samples, in r²SCAN: 2.48 and 2.33.", "r²SCAN": 2.52, "PBEsol": 2.69, "RPBE": 2.06}, {"member": "Al3Sc(111)", "note": "The film is disordered, apart from any layering: in its most ordered slice of 16 heavy atoms, the strongest Bragg peak off the normal has 0.74 of a lattice's amplitude, against 0.65 for random places. Of its 20 N atoms, the lower lead bonds to 5 and the upper to 8. So its formula is only what was put in, and its own metal has less N to itself than in bulk TiN. The cut leaves the film whole, and tears 9 Al + 3 Sc from the lower lead. Other samples, in r²SCAN: 2.47 and 2.31.", "r²SCAN": 2.55, "PBEsol": 2.65, "RPBE": 2.13}, {"member": "C54 TiSi2(001)", "note": "The film is disordered, apart from any layering: in its most ordered slice of 16 heavy atoms, the strongest Bragg peak off the normal has 0.80 of a lattice's amplitude, against 0.65 for random places. Of its 18 N atoms, the lower lead bonds to 6 and the upper to 5. So its formula is only what was put in, and its own metal has less N to itself than in bulk TiN. The cut leaves the film whole, and tears 8 Si + 4 Ti from the lower lead. Other samples, in r²SCAN: 3.07 and 3.50.", "r²SCAN": 3.71, "PBEsol": 3.96, "RPBE": 3.2}, {"member": "Ir(111)", "note": "The film is disordered, apart from any layering: in its most ordered slice of 16 heavy atoms, the strongest Bragg peak off the normal has 0.72 of a lattice's amplitude, against 0.62 for random places. Of its 17 N atoms, the lower lead bonds to 4 and the upper to 4. So its formula is only what was put in, and its own metal has less N to itself than in bulk TiN. The cut leaves the film whole, and tears 12 Ir from the upper lead (whose planes have 12). Other samples, in r²SCAN: 4.07 and 3.91.", "r²SCAN": 4.21, "PBEsol": 4.59, "RPBE": 3.42}, {"member": "Mo(110)", "note": "The film is disordered, apart from any layering: in its most ordered slice of 16 heavy atoms, the strongest Bragg peak off the normal has 0.73 of a lattice's amplitude, against 0.64 for random places. Of its 19 N atoms, the lower lead bonds to 5 and the upper to 6. So its formula is only what was put in, and its own metal has less N to itself than in bulk TiN. The cut leaves 19 Ti + 18 N of the film below it and 1 N above. Other samples, in r²SCAN: 4.98 and 4.82.", "r²SCAN": 5.12, "PBEsol": 5.41, "RPBE": 4.29}, {"member": "MoSi2(110)", "note": "The film is disordered, apart from any layering: in its most ordered slice of 16 heavy atoms, the strongest Bragg peak off the normal has 0.75 of a lattice's amplitude, against 0.66 for random places. Of its 20 N atoms, the lower lead bonds to 4 and the upper to 6. So its formula is only what was put in, and its own metal has less N to itself than in bulk TiN. The cut leaves 20 Ti + 19 N of the film below it and 1 N above. Other samples, in r²SCAN: 3.01 and 2.85.", "r²SCAN": 3.0, "PBEsol": 3.29, "RPBE": 2.44}, {"member": "NiSi(010)", "note": "The film is disordered, apart from any layering: in its most ordered slice of 16 heavy atoms, the strongest Bragg peak off the normal has 0.78 of a lattice's amplitude, against 0.63 for random places. Of its 19 N atoms, the lower lead bonds to 6 and the upper to 6. So its formula is only what was put in, and its own metal has less N to itself than in bulk TiN. The cut parts the whole film cleanly from the upper lead. Other samples, in r²SCAN: 3.05 and 3.46.", "r²SCAN": 3.25, "PBEsol": 3.46, "RPBE": 2.58}, {"member": "Rh(111)", "note": "The film is disordered, apart from any layering: in its most ordered slice of 16 heavy atoms, the strongest Bragg peak off the normal has 0.76 of a lattice's amplitude, against 0.61 for random places. Of its 17 N atoms, the lower lead bonds to 2 and the upper to 6. So its formula is only what was put in, and its own metal has less N to itself than in bulk TiN. The cut parts the whole film cleanly from the upper lead. Other samples, in r²SCAN: 3.56 and 3.70.", "r²SCAN": 3.39, "PBEsol": 3.64, "RPBE": 2.65}, {"member": "Ru(0001)", "note": "The film is disordered, apart from any layering: in its most ordered slice of 16 heavy atoms, the strongest Bragg peak off the normal has 0.69 of a lattice's amplitude, against 0.62 for random places. Of its 17 N atoms, the lower lead bonds to 6 and the upper to 2. So its formula is only what was put in, and its own metal has less N to itself than in bulk TiN. The cut parts the whole film cleanly from the lower lead. Other samples, in r²SCAN: 3.94 and 3.94.", "r²SCAN": 4.25, "PBEsol": 4.55, "RPBE": 3.44}, {"member": "RuAl(110)", "note": "The film is disordered, apart from any layering: in its most ordered slice of 16 heavy atoms, the strongest Bragg peak off the normal has 0.79 of a lattice's amplitude, against 0.61 for random places. Of its 17 N atoms, the lower lead bonds to 3 and the upper to 3. So its formula is only what was put in, and its own metal has less N to itself than in bulk TiN. The cut parts the whole film cleanly from the lower lead. Other samples, in r²SCAN: 4.29 and 3.97.", "r²SCAN": 3.66, "PBEsol": 3.92, "RPBE": 3.02}, {"member": "W(110)", "note": "The film is disordered, apart from any layering: in its most ordered slice of 16 heavy atoms, the strongest Bragg peak off the normal has 0.71 of a lattice's amplitude, against 0.65 for random places. Of its 19 N atoms, the lower lead bonds to 5 and the upper to 5. So its formula is only what was put in, and its own metal has less N to itself than in bulk TiN. The cut leaves 3 N of the film below it and 19 Ti + 16 N above. Other samples, in r²SCAN: 5.07 and 4.95.", "r²SCAN": 5.19, "PBEsol": 5.39, "RPBE": 4.37}], "agreement": {"margin": 0.05, "all methods": {"on_each_member's_sign": {"agree": 12, "disagree": 0}, "on_each_pair's_order": {"agree": 62, "disagree": 0, "too_close_to_tell": 4}}, "PBEsol against r²SCAN": {"on_each_member's_sign": {"agree": 12, "disagree": 0}, "on_each_pair's_order": {"agree": 62, "disagree": 0, "too_close_to_tell": 4}, "mean_difference": 0.24, "mean_absolute_difference_as_percent_of_the_mean_size": 6.8, "mean_absolute_difference_in_changes_between_members_as_percent_of_their_mean_size": 6.9}, "RPBE against r²SCAN": {"on_each_member's_sign": {"agree": 12, "disagree": 0}, "on_each_pair's_order": {"agree": 63, "disagree": 0, "too_close_to_tell": 3}, "mean_difference": -0.654, "mean_absolute_difference_as_percent_of_the_mean_size": 18.4, "mean_absolute_difference_in_changes_between_members_as_percent_of_their_mean_size": 14.1}}}]}